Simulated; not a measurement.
{"formula": "Ag3HfF7", "space_group": "Cm", "property": "point defect", "of": {"defect": "Nb on Hf's site"}, "method": {"name": "HSE06 supercell at one k-point, with the atoms held where r²SCAN left them after a search in PBEsol, and corrected for its size", "program": "VASP 6.6.1, with our DFT code for the band gap and the permittivities, and pydefect 0.10.1 for the correction"}, "notes": ["Charges from +1 to −1 were calculated, in a supercell of 55 atoms whose images lie 9.6 Å apart. There, at one mean-value k-point, away from Γ, VASP relaxed eleven defect structures with PBEsol, and then, with r²SCAN, the best at each charge that the defect held. A relaxation stops, often at its first step in the second functional, once it is predicted to gain under 4 meV more in the first or 8 meV in the second, and that gain is counted. One that runs out of steps may have up to 50 meV left. The size correction (after Kumagai and Oba) uses a static permittivity of 7 to 35 by axis.", "Only the nearest neighbours are listed, so longer bonds may be left out.", "The remaining notes are on the crystal's structure and ground state.", "r²SCAN puts Cu's and Ag's filled d levels too high, so such a compound's gap is typically 1 to 2 eV too narrow, and can close."], "caution": "Some of these results are doubtful; see the notes after them.", "structure": {"cell": {"a": 7.723, "b": 7.587, "c": 6.26, "beta": 119.99}, "sites": [["Ag", "2a", 0, 0, 0], ["Ag", "4b", 0.0086, 0.2142, 0.6043], ["Hf", "2a", 0.5547, 0, 0.1056], ["F", "2a", 0.3402, 0, 0.2049], ["F", "2a", 0.6288, 0, 0.8291], ["F", "2a", 0.8664, 0, 0.2779], ["F", "4b", 0.1432, 0.2883, 0.3343], ["F", "4b", 0.364, 0.1878, 0.8619]], "relaxed_in": "r²SCAN", "starting_structure": "a calculated one from the Alexandria database"}, "values": {"host_band_gap_eV": 3.49, "stable_charges": null, "transition_levels": null}, "ground_state": {"method": "r²SCAN", "program": "our DFT code", "energy_above_hull_meV_per_atom": 14, "magnetic_order": "none"}, "notes_on_the_results": {"notes": ["VASP then ran HSE06 on three of the defect's structures and on the perfect cell, with the atoms held. Those are the states that were stable in r²SCAN or might become so, with any other spin that lay lowest in PBEsol but that neither of the two could hold, and the hybrid hasn't tested any other charge. The valence-band top is the perfect cell's highest level, moved by r²SCAN's step from its k-point to the true top, and the gap of 3.5 eV is HSE06's by our DFT code. These values leave out spin–orbit coupling, which narrows the ground state's gap by 0.09 eV.", "A charge of −1 isn't counted, since its last carriers are probably the band's own, which only so small a cell holds near the defect.", "As the Fermi level rises through the gap, the defect's charge seems to go from +1 to −1. (+1/−1) isn't settled: at a charge of 0, the search for a trapped electron found only one that has at most a quarter of its orbital on any one atom, and whose depth this method can't give. Such a carrier can still be a small polaron that one atom shares with its neighbours. By r²SCAN or r²SCAN+rVV10, with the self-interaction taken out, most that we examined had over two thirds of their orbital on seven atoms. Whatever that state's energy, the charges +1 and −1 cross 3.39 eV above the valence-band top and 0.10 eV below the conduction-band bottom, so the donor level is at least that deep. The charge of −1 may not be stable at all, since the state at a charge of 0 may lie lower.", "Counting from the valence-band top, the study from r²SCAN's energies, in the same gap, has (+1/0) not settled.", "At a charge of +1, it has 7 F at 1.97 to 2.03 Å, where Hf had 7 F at 2.03 to 2.09 Å. At a charge of −1, it has 7 F at 1.96 to 2.02 Å, where Hf had 7 F at 2.03 to 2.09 Å.", "In HSE06 some of the charge is in a band at a charge of 0, so that state is left out.", "At a charge of −1 a carrier has a wide orbital, which in so small a cell gains up to 0.16 eV too much by exchange with itself, so it may be bound that much less.", "Where Nb has a partly filled d or f shell, its levels are less sure, since its structures and spins come from semilocal functionals, and a hybrid too can misplace such a shell. At a charge of −1 the extra electrons spread widely from each of the search's usual starting structures that settled in PBEsol, whose conduction band lies too low. So four distorted starting structures were relaxed again at a k-point where that band lies 0.49 eV higher. None gave a settled structure with those electrons localised in the gap. A DX centre isn't ruled out.", "These further numbers aren't settled. A state at a charge of 0 isn't counted, since some of the charge is in a band. If it is counted, then by HSE06's own states, at +1, 0 and −1, (+1/0) lies 0.12 eV below the conduction-band bottom, and (0/−1) lies 0.08 eV below the conduction-band bottom. The energy of an electron in a wide orbital depends on the cell. At its one k-point, the perfect crystal's lowest empty level lies 0.30 eV above the conduction-band bottom, and the electron gains up to 0.16 eV by exchange with itself.", "HSE06 often makes so wide a gap too narrow, by a few tenths of an eV or, in the widest, by over 2 eV, so levels may lie further from one edge or both than is given, and one just inside the true gap may be missed."], "on_the_method": {"known_error": "Twenty donors' levels were 0.13 eV from measured ones on average, but the eight deeper than 0.1 eV were 0.3 off and the worst 1.2."}}, "run_times": {"this_property": ["Our DFT code, r²SCAN single point (11 atoms, 60 k-points): 12 s on 4 vCPUs (AMD EPYC).", "Our DFT code, HSE06 single point with band energies (11 atoms, 60 k-points, bands at 3 k-points): 76 s on 16 vCPUs (AMD EPYC).", "Our DFT code, r²SCAN single point with band energies (11 atoms, 128 k-points, bands at 4 k-points): 19 s on 4 vCPUs (AMD EPYC).", "Our DFT code, r²SCAN DFPT Γ-point phonons, permittivity and Born charges with their ground state (11 atoms, 100 k-points, further k-points of its own for the field's response): 63 s on 16 vCPUs (AMD EPYC).", "pydefect, finite-size charge corrections, 20 runs: 2 to 3 s each on 4 vCPUs, summing to 48 s.", "Its runs, timed or not, include those on the perfect crystal, and the semilocal search for the defect's structures."]}}